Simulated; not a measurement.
{"formula": "FeSe2", "space_group": "Pnnm", "property": "relaxed structure and ground state", "method": {"name": "r²SCAN+D3", "program": "dft", "in_general": "The crystal is relaxed with density functional theory in a plane-wave PAW code, using r²SCAN+D3, with spin. That is r²SCAN, a meta-GGA functional, with the D3(BJ) correction for dispersion forces. DFT starts from a learned potential's guess (PET-MAD or PET-OMat) where that lies near the starting structure, and from the starting structure too where the guess goes far. A few collinear magnetic orders are tried wherever a moment survives, and the relaxation keeps the starting symmetry unless such an order lowers it. All this is at 0 K, for perfectly ordered crystals, without zero-point energy, spin–orbit coupling or a Hubbard U. D3 adds an attraction between pairs of atoms, whose strength goes by their elements and their numbers of neighbours. It is used with Becke–Johnson damping and without its three-body term. D4 has one, but its pair terms differ too, since they depend on charges and have other fitted numbers. In the binding between layers, chains or molecules, that difference outweighed the triples in about half of 38 crystals that we compared. For some elements the pairs' strength can change abruptly with the number of neighbours, which put steps of up to 75 meV per atom in the energies of their measured crystals as we scaled the cells. Such steps turned up with Cr, Mn, Fe, Co, Ni, Ge, Mo, Tc, Ru, Pd, In, Sn, W, Re, Tl and Pb, though seldom with some of them."}, "notes": ["The dispersion term of r²SCAN+D3 can change abruptly with an atom's number of neighbours. As we scaled measured crystals' cells, this put steps of up to 43 meV per atom in the energies of some with Fe. We didn't check this crystal or its elements' references for such a step. One could make its cell and energy wrong."], "structure": {"cell": {"a": 4.758, "b": 5.731, "c": 3.564}, "sites": [["Fe", "2a", 0, 0, 0], ["Se", "4g", 0.2133, 0.3695, 0]], "relaxed_in": "r²SCAN+D3", "starting_structure": "a measured one from the Crystallography Open Database", "before_relaxation": {"space_group": "Pnnm", "cell": {"a": 4.788, "b": 5.778, "c": 3.582}, "sites": [["Fe", "2a", 0, 0, 0], ["Se", "4g", 0.2148, 0.3692, 0]]}}, "values": {"volume_Å3_per_atom": 16.19, "density_g_per_cm3": 7.31, "formation_energy_eV_per_atom": -0.35, "band_gap_eV": 0.8, "least_direct_gap_eV": 1.33, "magnetic_order": "none"}, "measured": ["Measured at 198 K: a = 4.788 Å, b = 5.778 Å and c = 3.582 Å (Lavina et al., Crystals, 2018; COD 9017436). The relaxed volume is 1.9% smaller. In the measured cell, the relaxed fractional coordinates put every atom within 0.01 Å of its measured place."], "notes_on_the_results": {"notes": ["Relaxed FeSe₂: space group Pnnm, 6 atoms in the primitive cell, 16.19 Å³ per atom, 7.31 g/cm³", "Neighbours: Fe has 6 Se (2 at 2.35 and 4 at 2.37 Å) [FeSe₆ octahedron, angles 82 to 98°]. Se has 3 Fe (1 at 2.35 and 2 at 2.37 Å) and 1 Se at 2.52 Å. The shortest Fe–Fe distance is 3.56 Å.", "Formation energy: −0.350 eV per atom, from ferromagnetic bcc Fe (space group Im-3m) and trigonal Se (space group P3_121).", "Magnetism: no moments.", "This is the lowest state found from seven collinear starts. With each relaxed and with the full k-points, the best magnetic state is antiferromagnetic, with moments of up to 3.2 μB, and lies 55 meV per Fe higher.", "Band gap (r²SCAN+D3): 0.80 eV, indirect, from a point near k = (0.37, 0, 0) to the zone-boundary point k = (0, 0.5, 0.5). The least direct gap is 1.33 eV, at a point near k = (0, 0.36, 0). Here k is in the reciprocal axes of the conventional cell."]}, "run_times": {"this_calculation": ["r²SCAN+D3 single point, 11 runs: from 4 s (6 atoms, 120 k-points, light settings) to 1.8 min (6 atoms, 90 k-points, spin-polarised) on 4 vCPUs, summing to 7.9 min.", "r²SCAN+D3 single point, 3 runs (spin-polarised): from 12 s (12 atoms, 150 k-points, light settings) to 27 s (12 atoms, 189 k-points, light settings) on 16 vCPUs (AMD EPYC), summing to 60 s.", "r²SCAN+D3 relaxation (6 atoms, 200 k-points, 6 steps): 36 s on 4 vCPUs (AMD EPYC).", "r²SCAN+D3 relaxation (6 atoms, 350 k-points, spin-polarised, 22 steps): 2.7 min on 16 vCPUs (AMD EPYC).", "r²SCAN+D3 single point with band energies, 2 runs (6 atoms, 240 k-points): 8 s (bands at 76 k-points) and 13 s (bands at 222 k-points) on 4 vCPUs (AMD EPYC).", "s-dftd3, D3 dispersion energies at several volumes (6 atoms): 1 s on 4 vCPUs (AMD EPYC).", "Together these used 95 vCPU-minutes."]}}